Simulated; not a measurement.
{"formula": "Ta6Cr5Ru", "space_group": "Immm", "property": "relaxed structure and formation energy", "method": {"name": "r²SCAN", "program": "our DFT code", "known_error": "On magnetic metals in our tests, it missed measured formation enthalpies by 0.08 eV per atom and volumes by 2% on average. Its competing phases and elements may have used any of our builds. Put on one zero, their energies agreed within 0.13 meV per atom in nine of ten, but about one magnetic run in fifty ended in another state."}, "notes": ["A learned potential took the relaxation's first steps, and DFT finished it. No distortion of lower symmetry was looked for, except any that an order of spins or orbitals brings, so the crystal may be unstable against one.", "The values with spin–orbit coupling rest on a further run, with no atom moved and the spins started along c. All the others leave it out. In our tests on six compounds, our DFT code and VASP differed by 0.01 eV per atom on average in the coupling's effect on the formation energy.", "The hull is built from a list of measured and predicted phases of these elements, in the same method. Most of those were relaxed by a learned potential and then loosely by DFT, which in a few left the potential's cell as it was.", "In our tests the cohesive energies of 22 transition metals missed by 0.4 eV per atom on average, and a compound carries its elements' errors in proportion.", "The states at the Fermi level are averaged over about 0.1 eV.", "A label such as Ta1 counts that element's sites, in the structure's order.", "The formation energy is relative to bcc Ta, antiferromagnetic bcc Cr and hcp Ru.", "Our list of phases has no other structure of this formula, so none was compared.", "r²SCAN puts the magnetic metals Cr, Fe and Co too low in energy beside many of their compounds, so one that has been made can seem unstable, most of all where that element is among its competing phases. In our tests, the formation energies of CoSb, Co₂P, Zr₂Co, HfCo₂, FeGe, FeSi and Cr₃Si lay about 0.1 to 0.2 eV per atom above measured ones, but those of Pt's alloys with Cr or Fe (CrPt₃, FePt, FePt₃ and Fe₃Pt) lay about as far below.", "r²SCAN can give a metal moments that are too large, or that the real one lacks, and can choose the wrong order."], "structure": {"cell": {"a": 4.396, "b": 6.213, "c": 13.135}, "sites": [["Ta", "4g", 0, 0.2459, 0], ["Ta", "8l", 0, 0.2521, 0.3318], ["Cr", "2b", 0, 0.5, 0.5], ["Cr", "4i", 0, 0, 0.1661], ["Cr", "4j", 0.5, 0, 0.3323], ["Ru", "2c", 0.5, 0.5, 0]], "relaxed_in": "r²SCAN", "before_relaxation": {"source": "a guess, made by putting other elements into a known structure and scaling its cell", "space_group": "Immm", "cell": {"a": 4.349, "b": 6.159, "c": 13.098}, "sites": [["Ta", "4g", 0, 0.2497, 0], ["Ta", "8l", 0, 0.2501, 0.3337], ["Cr", "2b", 0, 0.5, 0.5], ["Cr", "4i", 0, 0, 0.1667], ["Cr", "4j", 0.5, 0, 0.3345], ["Ru", "2c", 0.5, 0.5, 0]]}}, "values": {"formation_energy_eV_per_atom": -0.052, "energy_above_hull_meV_per_atom": 63, "cohesive_energy_eV_per_atom": 6.01, "band_gap_eV": 0.0, "states_at_fermi_level_per_eV_per_atom": 0.64, "unenhanced_sommerfeld_coefficient_mJ_per_K2_per_mol_of_atoms": 1.52, "density_g_per_cm3": 13.39, "volume_Å3_per_atom": 14.95, "magnetic_order": "ferromagnetic", "kind_of_order_is_decided_in_this_method": true, "net_moment_μB_per_formula_unit": 3.16, "formation_energy_with_spin_orbit_eV_per_atom": -0.064, "band_gap_with_spin_orbit_eV": 0.0, "states_at_fermi_level_with_spin_orbit_per_eV_per_atom": 0.63, "dimensions_of_bonding": 3, "is_polar": false, "nearest_neighbours_Å": {"Ta–Cr": 2.65, "Ta–Ru": 2.71}, "neighbours": {"Ta1": "6 Cr (2 at 2.66, 2 at 2.68 and 2 at 2.71 Å), 2 Ru at 2.71 Å and 6 Ta (1 at 3.06, 4 at 3.12 and 1 at 3.16 Å)", "Ta2": "7 Cr at 2.65 to 2.70 Å, 1 Ru at 2.71 Å and 6 Ta at 3.07 to 3.13 Å", "Cr1": "8 Ta (4 at 2.68 and 4 at 2.69 Å), 4 Cr at 3.10 Å and 2 Ru at 3.11 Å", "Cr2": "8 Ta (2 at 2.66 and 6 at 2.68 Å) and 6 Cr (4 at 3.10 and 2 at 3.11 Å)", "Cr3": "8 Ta (2 at 2.65, 4 at 2.70 and 2 at 2.71 Å), 4 Cr (2 at 3.10 and 2 at 3.11 Å) and 2 Ru at 3.11 Å", "Ru": "8 Ta at 2.71 Å and 6 Cr at 3.11 Å"}, "lowest_mixture_of_other_formulas": [{"formula": "Ta5Ru", "space_group": "C2/m", "share_of_atoms": 0.5, "formation_energy_eV_per_atom": -0.229, "structure_is_from": "Alexandria"}, {"formula": "Cr", "share_of_atoms": 0.417}, {"formula": "Ta", "space_group": "P-42_1m", "share_of_atoms": 0.083, "formation_energy_eV_per_atom": -0.01, "lies_below_the_elements_reference": true, "structure_is_from": "the Materials Project"}], "energy_above_that_mixture_meV_per_atom": 63}, "run_times": {"relaxation_and_ground_state": ["The learned potential PET-OMat, first guess at the structure, which DFT may not use (12 atoms): 7 s on 4 vCPUs (AMD EPYC).", "Our DFT code, r²SCAN single point, 2 runs (12 atoms): 15 s (48 k-points, spin-polarised) and 17 s (243 k-points, light settings) on 4 vCPUs (AMD EPYC).", "Our DFT code, r²SCAN single point, 33 runs (spin-polarised): from 10 s (12 atoms, 243 k-points, light settings) to 1.7 min (24 atoms, 150 k-points, light settings) on 16 vCPUs (AMD EPYC), summing to 23 min.", "Our DFT code, r²SCAN relaxation, 4 runs (spin-polarised): from 19 s (12 atoms, 192 k-points, 5 steps) to 2.0 min (24 atoms, 288 k-points, 4 steps) on 16 vCPUs (AMD EPYC), summing to 4.1 min.", "Our DFT code, r²SCAN single point (12 atoms, 240 k-points, spin-polarised, light settings): 21 s on 16 vCPUs (AMD EPYC).", "Our DFT code, r²SCAN single point with band energies (12 atoms, 576 k-points, bands at 220 k-points, spin-polarised): 44 s on 16 vCPUs (AMD EPYC).", "Our DFT code, r²SCAN single point with density of states (12 atoms, 135 k-points, 1,080-point k-mesh for the density of states, spin-polarised): 19 s on 16 vCPUs (AMD EPYC).", "Our DFT code, r²SCAN+SOC single point with density of states (12 atoms, 135 k-points, 1,080-point k-mesh for the density of states): 66 s on 16 vCPUs (AMD EPYC).", "Together these used 7.9 vCPU-hours."]}}